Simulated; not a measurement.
{"formula": "EuF3", "space_group": "Pnma", "property": "relaxed structure and ground state", "method": {"name": "r²SCAN+rVV10", "program": "dft", "in_general": "The crystal is relaxed with density functional theory in a plane-wave PAW code, using r²SCAN+rVV10, with spin. That is r²SCAN, a meta-GGA functional, with the nonlocal rVV10 term for dispersion forces. DFT starts from a learned potential's guess (PET-MAD or PET-OMat) where that lies near the starting structure, and from the starting structure too where the guess goes far. A few collinear magnetic orders are tried wherever a moment survives, and the relaxation keeps the starting symmetry unless such an order lowers it. All this is at 0 K, for perfectly ordered crystals, without zero-point energy, spin–orbit coupling or a Hubbard U.", "caveats": ["r²SCAN puts Eu's filled 4f levels too high, which narrows the gap of a compound of divalent Eu or closes it, and its volume can be 5% too small. It also binds trivalent Eu too weakly, by about 0.6 eV for each Eu atom beyond its usual error, in our test against measurement."]}, "notes": ["r²SCAN puts Eu's filled 4f levels too high, which narrows the gap of a compound of divalent Eu or closes it, and its volume can be 5% too small. It also binds trivalent Eu too weakly, by about 0.6 eV for each Eu atom beyond its usual error, in our test against measurement."], "caution": "Some of these results are doubtful; see the notes after them.", "values": {"volume_Å3_per_atom": 12.56, "density_g_per_cm3": 6.91, "formation_energy_eV_per_atom": -4.062, "cohesive_energy_eV_per_atom": 5.33, "band_gap_eV": 0.76, "least_direct_gap_eV": 0.8, "magnetic_order": "ferromagnetic", "net_spin_moment_μB_per_formula_unit": 6.0, "largest_atomic_spin_moment_μB": 5.9}, "structure": {"cell": {"a": 6.624, "b": 6.99, "c": 4.338}, "sites": [["Eu", "4c", 0.1333, 0.25, 0.0635], ["F", "4c", 0.4821, 0.25, 0.9282], ["F", "8d", 0.1659, 0.5661, 0.8992]], "relaxed_in": "r²SCAN+rVV10", "starting_structure": "a measured one from the Crystallography Open Database", "before_relaxation": {"space_group": "Pnma", "cell": {"a": 6.616, "b": 7.013, "c": 4.392}, "sites": [["Eu", "4c", 0.135, 0.25, 0.063], ["F", "4c", 0.478, 0.25, 0.924], ["F", "8d", 0.171, 0.565, 0.893]]}}, "measured": ["Measured at an unlisted temperature: a = 6.616 Å, b = 7.013 Å and c = 4.392 Å (Journal of Alloys and Compounds 347, 1, 2002; COD 1532444). The relaxed volume is 1.4% smaller. In the measured cell, the relaxed fractional coordinates put every atom within 0.05 Å of its measured place."], "notes_on_the_results": {"notes": ["Relaxed EuF₃: space group Pnma, 16 atoms in the primitive cell, 12.56 Å³ per atom, 6.91 g/cm³", "Neighbours: Eu has 9 F at 2.33 to 2.42 Å. F1 has 3 Eu (1 at 2.36, 1 at 2.38 and 1 at 2.42 Å). F2 has 3 Eu (1 at 2.33, 1 at 2.35 and 1 at 2.37 Å). The shortest Eu–Eu distance is 3.69 Å.", "Formation energy: −4.062 eV per atom, from distorted bcc Eu (space group Cmme, antiferromagnetic in r²SCAN+rVV10) and F₂ molecules.", "A moment of about 6 μB marks Eu as trivalent, or nearly so. The real trivalent ion has no moment in its ground state, since its orbital moment, which is left out here, cancels its spin. r²SCAN+rVV10 also puts its one empty majority-spin 4f level at or just above the Fermi level, which closes any real gap or makes it far too narrow.", "Magnetism: undecided, since the lowest states are too close to rank with confidence. One has opposed spins and no net moment, and the results here are for another, which is ferromagnetic, with a net moment of 6.00 μB per formula unit (μ₀M = 1.392 T). The moments within atomic spheres, whose radii are about 0.4 of each atom's shortest bond and so grow with it, are Eu 5.90 μB.", "This is the lowest state found from 13 collinear starts. On the structure to which parallel spins first relaxed, rougher runs with fewer k-points give the states these energies in meV per Eu, by the share of Eu–Eu pairs that are opposed: none at 3.74 Å, half at 3.96 Å, all at 4.25 Å and half at 4.36 Å, −100; half at 3.74 Å, half at 3.96 Å, half at 4.25 Å and half at 4.36 Å, −100; all at 3.74 Å, half at 3.96 Å, none at 4.25 Å and half at 4.36 Å, −100; none at 3.74 Å, half at 3.96 Å, none at 4.25 Å and half at 4.36 Å, −99; parallel, 0. With each relaxed and with the full k-points, the best other state (all at 3.74 Å, all at 3.96 Å, all at 4.25 Å and none at 4.36 Å) lies 0.8 meV per Eu higher. The gap depends on the order: in r²SCAN+rVV10 and on the same k-points, the other state, with opposed spins and no net moment, has a gap that is 0.08 eV wider. The list leaves out further states, from −99 up.", "Parallel spins gain 117 meV per Eu by a distortion that changes the crystal's symmetry, to which an opposed order led, and the comparison allows for that. Much of that gain may come from another filling of the f orbitals, and not from the atoms' moves.", "That distortion strains the crystal by up to 0.4% and shifts atoms by up to 0.03 Å, which is averaged out in the structure above. Before that averaging, Eu has 9 F at 2.31 to 2.42 Å.", "The list is from before parallel spins gained 117 meV per Eu, so its differences hold much of that gain, and aren't couplings of the spins.", "Band gap (r²SCAN+rVV10): 0.76 eV, indirect, from the zone-boundary point k = (0, 0.5, 0.5) to Γ. Both edges belong to the majority spin. The least direct gap within one spin is 0.80 eV, at the zone-boundary point k = (0, 0.5, 0.5). Here k is in the reciprocal axes of the conventional cell."], "on_the_method": {"caveats": ["A moment of about 6 μB marks Eu as trivalent, or nearly so. The real trivalent ion has no moment in its ground state, since its orbital moment, which is left out here, cancels its spin. r²SCAN+rVV10 also puts its one empty majority-spin 4f level at or just above the Fermi level, which closes any real gap or makes it far too narrow."]}}, "run_times": {"this_calculation": ["r²SCAN+rVV10 single point, 7 runs (16 atoms, spin-polarised): from 27 s (64 k-points, light settings) to 1.9 min (60 k-points, light settings) on 4 vCPUs (AMD EPYC), summing to 6.8 min.", "r²SCAN+rVV10 single point, 6 runs (spin-polarised): from 21 s (16 atoms, 60 k-points, light settings) to 96 s (32 atoms, 36 k-points, light settings) on 16 vCPUs (AMD EPYC), summing to 6.0 min.", "r²SCAN+rVV10 relaxation, 2 runs (16 atoms, 90 k-points, spin-polarised): 19 s (2 steps) and 2.7 min (7 steps) on 16 vCPUs (AMD EPYC).", "r²SCAN+rVV10 single point, 12 runs (spin-polarised): from 6 s (32 atoms, 30 k-points, light settings) to 45 s (32 atoms, 90 k-points) on 16 vCPUs, summing to 3.3 min.", "r²SCAN+rVV10 relaxation, 4 runs (32 atoms, spin-polarised): from 19 s to 80 s (both of those: 90 k-points, 2 steps) on 16 vCPUs, summing to 3.2 min.", "r²SCAN+rVV10 single point with band energies, 2 runs (16 atoms, 180 k-points, spin-polarised): 18 s (bands at 198 k-points) and 29 s (bands at 20 k-points) on 16 vCPUs.", "Together these used 4.8 vCPU-hours."]}}